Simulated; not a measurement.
{"formula": "Na3Li3CoCl8", "space_group": "R-3m", "property": "relaxed structure and formation energy", "method": {"name": "r²SCAN+U (U = 2.3 eV on Co)", "program": "dft", "known_error": "On oxides and halides with a U in our tests, it missed measured formation enthalpies by 0.03 eV per atom and volumes by 1% on average. Its competing phases and elements may have used any of our builds. Put on one zero, their energies agreed within 0.13 meV per atom in nine of ten, but about one magnetic run in fifty ended in another state."}, "notes": ["A learned potential took the relaxation's first steps, and DFT finished it. No distortion of lower symmetry was looked for, except any that an order of spins or orbitals brings, so the crystal may be unstable against one.", "The hull is built from a list of measured and predicted phases of these elements, in the same method. Most of those were relaxed by a learned potential and then loosely by DFT, which in a few left the potential's cell as it was.", "The energies of the metals with a U, and of O₂, F₂ and Cl₂, each have a shift that is fitted to measured formation enthalpies.", "A label such as Cl1 counts that element's sites, in the structure's order.", "The formation energy is relative to bcc Na, bcc Li, Co's fitted energy and Cl₂'s fitted energy.", "Our list of phases has no other structure of this formula, so none was compared.", "Its gap is called direct or indirect in the zone of the magnetic cell, which is twice as large as the crystal's primitive cell and folds its bands.", "In our tests on five chlorides and bromides, the gap in r²SCAN with a U was up to 1.5 eV too narrow.", "r²SCAN+U can choose the wrong magnetic order, or give one to a crystal that really has none."], "caution": "Some of these results are doubtful; see the notes after them.", "values": {"formation_energy_eV_per_atom": -1.864, "energy_above_hull_meV_per_atom": 9, "band_gap_eV": 3.44, "gap_is_direct": true, "least_direct_gap_eV": 3.44, "density_g_per_cm3": 2.36, "volume_Å3_per_atom": 20.28, "magnetic_order": "antiferromagnetic", "kind_of_order_is_decided_in_this_method": true, "net_moment_μB_per_formula_unit": 0.0, "dimensions_of_bonding": 3, "is_polar": false, "nearest_neighbours_Å": {"Co–Cl": 2.48, "Li–Cl": 2.59, "Na–Cl": 2.75}, "neighbours": {"Na": "6 Cl (2 at 2.75 and 4 at 2.76 Å) [NaCl₆ octahedron, angles 81 to 99°]", "Li": "6 Cl (4 at 2.59 and 2 at 2.60 Å) [LiCl₆ octahedron, angles 83 to 97°]", "Co": "6 Cl at 2.48 Å [CoCl₆ octahedron]", "Cl1": "3 Li at 2.60 Å and 3 Na at 2.75 Å", "Cl2": "1 Co at 2.48 Å, 2 Li at 2.59 Å and 2 Na at 2.76 Å"}, "shortest_distances_of_other_pairs_Å": {"Na–Na": 3.73, "Li–Li": 3.73, "Li–Co": 3.73, "Na–Li": 3.82, "Na–Co": 3.82}, "lowest_mixture_of_other_formulas": [{"formula": "Li6CoCl8", "space_group": "Fm-3m", "share_of_atoms": 0.5, "formation_energy_eV_per_atom": -1.862, "structure_is_from": "the Materials Project"}, {"formula": "NaCl", "space_group": "Fm-3m", "share_of_atoms": 0.4, "formation_energy_eV_per_atom": -2.086, "structure_is_from": "the Materials Project"}, {"formula": "CoCl2", "space_group": "R-3m", "share_of_atoms": 0.1, "formation_energy_eV_per_atom": -1.074, "structure_is_from": "the Materials Project"}], "energy_above_that_mixture_meV_per_atom": 9}, "structure": {"cell": {"a": 7.454, "c": 18.971}, "sites": [["Na", "9d", 0.5, 0, 0.5], ["Li", "9e", 0.5, 0, 0], ["Co", "3a", 0, 0, 0], ["Cl", "6c", 0, 0, 0.2568], ["Cl", "18h", 0.1599, 0.8401, 0.0725]], "relaxed_in": "r²SCAN+U (U = 2.3 eV on Co)", "before_relaxation": {"source": "a calculated one from the Alexandria database", "space_group": "R-3m", "cell": {"a": 7.524, "c": 19.192}, "sites": [["Na", "9d", 0.5, 0, 0.5], ["Li", "9e", 0.5, 0, 0], ["Co", "3a", 0, 0, 0], ["Cl", "6c", 0, 0, 0.2574], ["Cl", "18h", 0.1583, 0.8417, 0.0713]]}}, "notes_on_the_results": {"notes": ["Through its 6 Cl, Na shares edges with 4 Na, 4 Li and 2 Co, and corners with 6 Li. Through its 6 Cl, Li shares edges with 4 Na, 4 Li and 2 Co, and corners with 6 Na. Through its 6 Cl, Co shares edges with 6 Na and 6 Li.", "The spins lie 7.5 Å or more apart and hardly couple, so they would be paramagnetic at all but the lowest temperatures.", "Occupations of the d shells' natural orbitals, out of 1 for each spin, with U = 2.3 eV on Co: Co, majority 1.00 × 5 and minority 1.00 × 2, 0.13 × 2, 0.03.", "The electrons with a U may settle in several states, and this is the lowest that a search found in this cell."]}, "run_times": {"relaxation_and_ground_state": ["The learned potential PET-OMat, first guess at the structure, which DFT may not use (15 atoms): 10 s on 4 vCPUs (AMD EPYC).", "r²SCAN+U single point, 11 runs: from 9 s (15 atoms, 3×3×3 k-mesh, light settings) to 32 s (15 atoms, 128 k-points, spin-polarised) on 4 vCPUs (Intel Xeon), summing to 3.8 min.", "r²SCAN+U single point, 3 runs (30 atoms, spin-polarised): from 15 s (32 k-points, light settings) to 45 s (64 k-points) on 16 vCPUs (Intel Xeon), summing to 75 s.", "r²SCAN+U search for the lowest filling of the orbitals, 2 runs (spin-polarised, light settings): 26 s (30 atoms, 4 k-points) and 3.1 min (15 atoms, 2×2×2 k-mesh) on 4 vCPUs (Intel Xeon).", "r²SCAN+U relaxation (15 atoms, 3×3×3 k-mesh, spin-polarised, 5 steps): 12 s on 16 vCPUs (Intel Xeon).", "r²SCAN+U single point (15 atoms, 3×3×3 k-mesh, spin-polarised): 37 s on 4 vCPUs (Intel Xeon).", "r²SCAN+U single point with band energies, 2 runs (30 atoms, 64 k-points, spin-polarised): 46 s (bands at 5 k-points) and 75 s (bands at 68 k-points) on 16 vCPUs (Intel Xeon).", "Together these used 88 vCPU-minutes."]}}